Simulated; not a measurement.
{"formula": "HfPd2Zn2", "space_group": "C2/c", "property": "Bader charges", "method": {"name": "r²SCAN, with Bader's analysis of the density", "program": "our DFT code", "known_error": "In our tests on over 100 crystals, our DFT code's and VASP's mean charges of an element differed by 0.01 e in the median, and by about 0.3 e at most, in perchlorates, where our DFT code's match a calculation with all the electrons."}, "notes": ["A Bader charge is not an oxidation state: in a salt it's usually smaller, and in an alloy it also counts how the atoms share the space.", "Our own script averages the atoms' charges, and gives any maximum of the density on a bond between two like atoms of a non-metal or metalloid to those atoms.", "Electrons between the atoms, as in an electride, count as an atom's unless the density has a maximum there.", "The values leave out spin–orbit coupling."], "values": {"mean_charges_e": {"Hf": 1.66, "Pd": -0.83, "Zn": 0.0}, "mean_basin_volumes_Å3": {"Hf": 13.3, "Pd": 18.4, "Zn": 13.7}}, "structure": {"cell": {"a": 9.956, "b": 4.72, "c": 7.099, "beta": 111.49}, "sites": [["Hf", "4e", 0, 0.1667, 0.25], ["Pd", "8f", 0.1045, 0.3287, 0.9564], ["Zn", "8f", 0.2022, 0.1867, 0.6573]], "relaxed_in": "r²SCAN", "starting_structure": "a calculated one from the Alexandria database"}, "ground_state": {"method": "r²SCAN", "program": "our DFT code", "energy_above_hull_meV_per_atom": 63, "magnetic_order": "none"}, "run_times": {"this_property": ["Our DFT code, r²SCAN single point with Bader charges (10 atoms, 576 k-points): 21 s on 16 vCPUs (AMD EPYC)."]}}